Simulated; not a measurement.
{"formula": "ScNiBN", "space_group": "P4/nmm", "property": "electric field gradients and quadrupole couplings", "method": {"name": "r²SCAN", "program": "our DFT code", "known_error": "In our tests on 74 crystals, 83 quadrupole couplings of various elements lay typically 10% from the measured ones, and within 25% four times in five, though small ones can be far off."}, "notes": ["The gradients are for atoms at rest. Vzz is the tensor's principal value of largest size. A coupling is the size of eQVzz/h, for the isotope's tabulated quadrupole moment Q (Stone, IAEA, INDC(NDS)-0833, 2021).", "The gradient at Ni is less sure than the known error says. In our repeats of gradients over 0.3 × 10²¹ V/m² that passed our other checks, our DFT code's and VASP's sizes differed by over a quarter at 17 of 48 sites of Ni and 12 of 44 of Ir, against 4% of all others."], "caution": "Some of these results are doubtful; see the notes after them.", "structure": {"origin_choice": 2, "cell": {"a": 3.314, "c": 7.307}, "sites": [["Sc", "2c", 0.25, 0.25, 0.3407], ["Ni", "2a", 0.75, 0.25, 0], ["B", "2c", 0.25, 0.25, 0.8313], ["N", "2c", 0.25, 0.25, 0.6338]], "relaxed_in": "r²SCAN", "starting_structure": "a calculated one, made by putting other elements into a structure from the Materials Project or the Crystallography Open Database and relaxing it with the learned potential PET-OMat"}, "values": {"sites": {"Sc": {"Vzz_1e21_V_per_m2": -3.28, "asymmetry": 0.0, "isotope": "45Sc", "quadrupole_coupling_size_MHz": 17.4, "highest_NQR_line_MHz": 3.74}, "Ni": {"Vzz_1e21_V_per_m2": 2.03, "asymmetry": 0.0, "isotope": "61Ni", "quadrupole_coupling_size_MHz": 7.95, "highest_NQR_line_MHz": 3.97}, "B": {"Vzz_1e21_V_per_m2": -1.51, "asymmetry": 0.0, "Vzz_axis": "along c (towards a neighbouring N)", "isotope": "11B", "quadrupole_coupling_size_MHz": 1.48, "highest_NQR_line_MHz": 0.742}, "N": {"Vzz_1e21_V_per_m2": -2.06, "asymmetry": 0.0, "isotope": "14N", "quadrupole_coupling_size_MHz": 1.02, "highest_NQR_line_MHz": 0.765}}}, "ground_state": {"method": "r²SCAN", "program": "our DFT code", "energy_above_hull_meV_per_atom": 23, "magnetic_order": "none"}, "notes_on_the_results": {"notes": ["By Löwdin's projections, B's p orbital along the axis of Vzz holds 0.91 electrons, and the two across it 0.88 each on average. These counts move charge from anions to cations, so they compare only between sites with like neighbours, and to about 0.03 electron. In our tests an imbalance of under 0.2 electron followed the gradient poorly.", "At Sc, Ni and N, a coarser mesh of k-points may change the gradient by up to a quarter, or by 0.04 × 10²¹ V/m² where it is small."]}, "run_times": {"this_property": ["Our DFT code, r²SCAN single point with electric field gradients (8 atoms, 5,054 k-points): 18 s on 16 vCPUs (Intel Xeon).", "Our DFT code, r²SCAN single point with electric field gradients (8 atoms, 2,352 k-points): 22 s on 4 vCPUs (AMD EPYC).", "Our DFT code, r²SCAN single point (8 atoms, 1,152 k-points): 19 s on 4 vCPUs (AMD EPYC).", "Together these used 7.5 vCPU-minutes."]}}